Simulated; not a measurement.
{"property": "binding of a point defect to a dislocation", "host": "Si", "host_structure": "diamond-cubic", "dislocation": "perfect screw dislocation", "burgers_vector": "1/2⟨110⟩, 3.85 Å long", "line": "⟨110⟩", "form": "glide set, reconstructed with a double period, which in r²SCAN lies 0.08 eV/Å above the lowest form found", "defect": "As in place of Si", "series": ["Substitutes for Si, and its vacancy, at the perfect screw dislocation (glide set) in Si, by defect", "As in place of Si at the dislocations of Si, by dislocation", "Substitutional As at the perfect screw dislocation (glide set) in diamond-cubic elements, by host"], "definition": "The defect's energy in the perfect crystal less that at its best place found at the core, each over the same cell without it, so that a positive value means attraction. The defect is defined by the atoms added and removed, and may take any shape. The main value has the Fermi level at the middle of each method's own gap, and on each side the charge that HSE06 makes stable there, among those found. The cores' own bands keep their filling.", "cell": "A periodic cell of 576 atoms, 15.4 Å long along the line, has two straight dislocations of opposite sign. Each lies 19 Å from the nearest other, and the cell was strained to cancel its mean stress, except along the line. They were begun undissociated, and the cell is too small for widely split partials. One dislocation takes the defect.", "method": "Plane-wave PAW DFT in our DFT code, at 0 K, with no vibrations or spin–orbit coupling. Every run has a cutoff of 330 eV (the middle of its fade, and below the program's default for many elements) and Gaussian smearing of 0.01 eV. r²SCAN relaxed the structures, at its own lattice. The values in HSE06 and a dielectric-dependent r²SCAN hybrid (8.5% exact exchange, which is 1/ε∞ in r²SCAN) are single points on those. Each supercell's energy follows our DFT code's search for lower electronic states, magnetic ones included. The reference is a perfect supercell of 576 atoms with the same length along the line. Forces are under 0.02 eV/Å, at the k-point (¼, ¼, ¼). Charged cells have Kumagai and Oba's correction, with r²SCAN's static permittivity (a mean of 11.7), and the two cells are aligned by the potential at the atoms farthest from the cores. A charge counts only where our own test finds its carriers bound to the defect, and not spread through the cell or along a core. A carrier that only a hybrid's own relaxation would trap is missed.", "search": "At the core the learned potential PET-MAD made 63 relaxations, from unlike sites and from random leaps. At each charge of the main search another learned potential relaxed 42 starts. DFT relaxed 16 structures: the lowest of those and some sites picked for their strain or bonding, and at other charges its own lowest and some with a bond opened. The perfect crystal was searched likewise, with 3 in DFT.", "known_errors": "This kind of calculation missed its small check against measurements. In Si, r²SCAN binds neutral O 44% and neutral B 90% more strongly than measured, and neutral Au 53% more weakly, though measurements average over sites. A weaker check of sites, mostly against images of nitride alloys, passed with 9 of 10: in eight cases in GaN, AlN and diamond (four from one experiment) r²SCAN puts the solute on the observed side of the core, as its size alone would, and in GaN it picks the dislocation that gathers more Al, but not the one that gathers more Mg. Binding energies in other hosts, and the charge levels, are unchecked. In 15 repeats, a cell with 1.8 times the atoms changed r²SCAN's binding by 0.025 eV (3%) on average, and by up to 0.08 eV (20%) for a charged dopant in GaAs. In 5, a longer line changed it by 0.016 eV (1%) on average. In 29 random cases, two searches from different seeds, one twice as wide and neither with exchanges of atoms, gave main values within 0.05 eV in 25. For a vacancy and an interstitial in SiC they differed by 0.6 and 0.7 eV (19 and 66%). In 6 cases the energy at some charge differed by over 0.1 eV, so the other charges and the levels are less sure. On 67 bindings in 14 semiconductors, r²SCAN in VASP differed by 0.024 eV (2%) on average, and at most by 0.18 eV (43%), for Cu in InP. That leaves out five in which VASP ended in another spin state, and those in which it gave no value. In 58 tests of r²SCAN, PBEsol and RPBE on small cells, these settings gave forces within 0.5% of those at 600 eV with the default cores.", "charge": {"at_the_core": 1, "in_the_perfect_crystal": 1}, "binding_energy_eV": {"r²SCAN": 0.09, "HSE06": 0.08, "dielectric-dependent r²SCAN hybrid": 0.09}, "agreement": "All find attraction. They span 0.01 eV, or 12% of their mean size.", "by_charge": {"+1": {"r²SCAN at the core": "4 Si at 2.38–2.50 Å, 0.0 μB", "r²SCAN in the perfect crystal": "4 Si at 2.42 Å, 0.0 μB", "binding_eV": {"r²SCAN": 0.09, "HSE06": 0.08}}, "0": {"r²SCAN at the core": "4 Si at 2.35–2.67 Å, 1.0 μB", "r²SCAN in the perfect crystal": "leaves electrons in a band"}, "−1": {"r²SCAN at the core": "4 Si at 2.35–2.67 Å, 0.0 μB, but not stable while the clean core is neutral, so the core itself may hold these carriers", "r²SCAN in the perfect crystal": "leaves electrons in a band"}, "−3": {"r²SCAN at the core": "leaves electrons in a band", "r²SCAN in the perfect crystal": "not calculated"}}, "charge_levels": {"about": "Transitions between the charges that count, in eV above the perfect crystal's valence edge, so with no shallow, hydrogen-like ones. HSE06 has only the charges that r²SCAN makes stable in or near its gap, at the core or in the crystal. The core's are given only within the window in which the clean core stays neutral, as judged by the clean array's bands and by opening a bond to trap two carriers.", "r²SCAN": {"crystal's_gap": 0.77, "in_the_perfect_crystal": "none found", "window": [0.21, 0.57], "at_the_core": {"+1/0": 0.42}, "binding_eV_with_the_Fermi_level_at_the_window's_ends": [0.09, 0.25]}, "HSE06": {"crystal's_gap": 1.15, "in_the_perfect_crystal": "none found", "window": [0.22, 0.95], "at_the_core": {"+1/0": 0.76}, "binding_eV_with_the_Fermi_level_at_the_window's_ends": [0.08, 0.28]}}, "by_place": {"about": "r²SCAN's binding at each unlike place that it relaxed, with the charge +1 there and in the perfect crystal.", "columns": ["x from the core's middle (Å)", "y", "the clean site's volume (% over the crystal's)", "nearest atoms", "binding (eV)"], "rows": [[2.9, 0.4, -0.7, "4 Si at 2.38–2.50 Å", 0.09], [-4.1, 0.5, -3.7, "4 Si at 2.37–2.47 Å", 0.09], [0.7, -2.8, 4.9, "4 Si at 2.43–2.49 Å", 0.08], [0.8, -0.6, 4.7, "4 Si at 2.38–2.67 Å", 0.07], [2.7, 2.6, 1.9, "4 Si at 2.35–2.60 Å", 0.05], [-9.4, -9.8, 0.1, "4 Si at 2.42–2.43 Å", 0.03, "between the dislocations"]]}, "structures_in_r²SCAN": {"about": "Of the main states. Atoms are given in Å from the guest, with z along the line, and at the core y normal to {111}. The crystal's nearest neighbours are 2.36 Å apart. A Löwdin charge depends on its basis, and suits only a comparison of the two places.", "clean_core": {"period_ang": 7.7, "in_7.70_ang_of_line": {"rings_of_3_4_5_or_7_atoms": {"5": 4, "7": 8}, "atoms_without_their_four_usual_neighbours": {}}, "shortest_and_longest_bonds_ang": {"Si–Si": [2.29, 2.52]}, "least_and_greatest_bond_angle_deg": [92, 126]}, "at_the_core": {"ang_from_the_core's_middle": 2.9, "clean_site's_Voronoi_volume_percent_over_the_crystal's": -0.7, "clean_site's_neighbours": {"Si": 4}, "electron's_potential_energy_at_the_clean_site_over_the_far_atoms'_eV": 0.04, "nearest_atoms": "4 Si at 2.38–2.50 Å", "ang_off_its_site": 0.02, "host_atoms_that_moved_over_0.3_bonds": 0, "Lowdin_charge_e": 0.03, "moment_added_to_the_cell_muB": 0.0, "charge_correction_eV": 0.06, "atoms": ["As 0.00 0.00 0.00", "Si 1.17 -0.83 1.89", "Si -2.17 -0.92 0.31", "Si -0.21 2.39 0.56", "Si 1.02 -0.85 -2.11", "Si -1.37 3.12 -1.30", "Si -2.15 -0.95 2.84", "Si 1.08 -3.19 1.53", "Si -0.12 -0.03 3.74", "Si 3.22 0.01 -1.93", "Si 2.04 3.13 0.41", "Si 3.33 0.01 1.92", "Si -3.70 0.21 -1.05", "Si -2.25 -3.15 -0.61", "Si -0.13 -0.03 -3.99", "Si -0.20 2.29 -3.33", "Si 1.08 -3.20 -2.32", "Si 3.16 2.35 -1.58"]}, "in_the_perfect_crystal": {"nearest_atoms": "4 Si at 2.42 Å", "ang_off_its_site": 0.0, "host_atoms_that_moved_over_0.3_bonds": 0, "Lowdin_charge_e": 0.04, "moment_added_to_the_cell_muB": 0.0, "charge_correction_eV": 0.07, "atoms": ["As 0.00 0.00 0.00", "Si 0.00 2.42 0.00", "Si -2.29 -0.81 0.00", "Si 1.14 -0.81 1.98", "Si 1.14 -0.81 -1.98", "Si 3.35 0.01 -1.92", "Si 1.11 -3.16 -1.92", "Si 1.11 -3.16 1.92", "Si 3.35 0.01 1.92", "Si -3.34 0.01 1.94", "Si -2.22 -3.16 0.00", "Si -3.34 0.01 -1.94", "Si 2.24 3.15 0.00", "Si -1.12 3.15 1.94", "Si -0.01 0.01 -3.86", "Si -1.12 3.15 -1.94", "Si -0.01 0.01 3.86"]}}, "run_times": ["r²SCAN relaxation of the host alone in the dipole's cell, with a search for lower electronic states, in our DFT code (576 atoms): 301 s on 32 vCPUs (AMD EPYC).", "a search of a defect's sites and shapes, with the learned potential PET-MAD, 2 runs (576 atoms): 247 to 256 s each on 16 vCPUs (AMD EPYC, Intel Xeon).", "r²SCAN relaxation of the defect in the dipole's cell, with a search for lower electronic states, in our DFT code, 16 runs (576 atoms): 27 to 98 s each on one H100.", "relaxations with a learned potential, and not DFT, 7 runs (576 atoms): 4 to 15 s each on one shared H100.", "HSE06 single point of the defect in the dipole's cell, with a search for lower electronic states, in our DFT code, 3 runs (576 atoms): 53 to 56 s each on one H100.", "HSE06 single point of the host alone in the dipole's cell, with a search for lower electronic states, in our DFT code (576 atoms): 44 s on one H200.", "r²SCAN relaxation of carriers that the clean core traps, in the dipole's cell, with a search for lower electronic states, in our DFT code, 2 runs (576 atoms): 362 to 719 s each on 32 vCPUs (AMD EPYC).", "dielectric-dependent r²SCAN hybrid single point of the defect in the dipole's cell, with a search for lower electronic states, in our DFT code (576 atoms): 67 s on one H100.", "dielectric-dependent r²SCAN hybrid single point of the host alone in the dipole's cell, with a search for lower electronic states, in our DFT code (576 atoms): 59 s on one H200.", "r²SCAN relaxation of the host alone in the perfect supercell, with a search for lower electronic states, in our DFT code (576 atoms): 321 s on 32 vCPUs (AMD EPYC).", "r²SCAN relaxation of the defect in the perfect supercell, with a search for lower electronic states, in our DFT code, 3 runs (576 atoms): 337 to 852 s each on 32 vCPUs (AMD EPYC).", "HSE06 single point of the defect in the perfect supercell, with a search for lower electronic states, in our DFT code (576 atoms): 52 s on one H200.", "HSE06 single point of the host alone in the perfect supercell, with a search for lower electronic states, in our DFT code (576 atoms): 47 s on one H100.", "dielectric-dependent r²SCAN hybrid single point of the defect in the perfect supercell, with a search for lower electronic states, in our DFT code (576 atoms): 69 s on one H200.", "dielectric-dependent r²SCAN hybrid single point of the host alone in the perfect supercell, with a search for lower electronic states, in our DFT code (576 atoms): 56 s on one H200."]}